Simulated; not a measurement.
{"formula": "YbAgGe", "space_group": "P-62m", "property": "the elastic constants, and the bulk, shear and Young's moduli, in a hybrid", "method": {"name": "small strains in a hybrid, starting from the crystal as relaxed in B3LYP", "program": "dft", "run_in": "B3LYP", "in_general": "The crystal is strained slightly along each independent direction, in the hybrid that relaxed it and its own magnetic order. Each cell's atoms are relaxed on a coarse k-mesh, and r²SCAN's change of stress on a fine one corrects for that, except in a magnetic or correlated insulator, or where a strain nearly closes r²SCAN's gap. The moduli are Hill's means at 0 K. The DFT code relaxes the crystal and each strained cell's atoms, and gives the stresses. Our own scripts combine them and fit the constants."}, "caution": "Some of these results are doubtful; see the notes after them.", "values": {"bulk_modulus_in_GPa": null, "shear_modulus_in_GPa": null, "Young's_modulus_in_GPa": null}, "structure": {"cell": {"a": 7.31, "c": 4.42}, "sites": [["Yb", "3f", 0.4237, 0, 0], ["Ag", "3g", 0.7573, 0, 0.5], ["Ge", "1a", 0, 0, 0], ["Ge", "2d", "1/3", "2/3", 0.5]], "relaxed_in": "B3LYP", "starting_structure": "a measured one from the Crystallography Open Database"}, "notes_on_the_results": {"notes": ["There are no reliable elastic constants in B3LYP. The stiffness against some strain depends too strongly on the k-mesh. With 96 k-points on the coarse mesh in place of 45, the bulk and shear moduli are 51.4 and 17.0 GPa.", "A linear fit to the stresses all the same gives, in GPa, C₁₁ = 73.5, C₁₂ = 29.8, C₁₃ = 54.3, C₃₃ = 51.0, C₄₄ = 36.0 (atoms relaxed under strains of about 2%, x along a and y in the plane of a and b). By those the crystal would be mechanically unstable. These numbers may be far off, and don't count as results."]}, "run_times": {"this_calculation": ["r²SCAN relaxation in a fixed cell for the elastic constants, 5 runs (9 atoms, 832 k-points): from 54 s (3 steps) to 8.2 min (4 steps) on 16 vCPUs, summing to 19 min.", "B3LYP relaxation in a fixed cell for the elastic constants, 4 runs (9 atoms, 45 k-points, 4 steps): 99 s to 8.1 min each on 16 vCPUs, summing to 20 min.", "r²SCAN single point for the elastic constants, 10 runs (9 atoms): from 9 s (45 k-points) to 62 s (832 k-points) on 4 vCPUs (AMD EPYC), summing to 4.8 min.", "r²SCAN single point for the elastic constants, 2 runs (9 atoms, 832 k-points): 49 to 76 s each on 16 vCPUs.", "B3LYP single point for the elastic constants, 4 runs (9 atoms, 96 k-points): 59 s to 2.5 min each on 16 vCPUs, summing to 7.5 min.", "Together these used 13 vCPU-hours."]}}